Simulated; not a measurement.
{"formula": "Tl2BiP2S7", "space_group": "C2/c", "property": "Bader charges", "method": {"name": "r²SCAN+rVV10, with Bader's analysis of the density", "program": "our DFT code", "known_error": "In our tests on over 100 crystals, our DFT code's and VASP's mean charges of an element differed by 0.01 e in the median, and by about 0.3 e at most, in perchlorates, where our DFT code's match a calculation with all the electrons."}, "notes": ["Sites are numbered by element in the order of the structure's list, and are given only where an element's atoms differ by 0.05 e or more.", "A Bader charge is not an oxidation state: in a salt it's usually smaller, and in an alloy it also counts how the atoms share the space.", "Our own script averages the atoms' charges, and gives any maximum of the density on a bond between two like atoms of a non-metal or metalloid to those atoms.", "The values leave out spin–orbit coupling.", "The remaining notes are on the crystal's structure and ground state.", "Without spin–orbit coupling, the gap in r²SCAN+rVV10 of a compound of Pb, Bi or Po can be far wider than the real one, as it is in PbTe and Bi₂Te₃.", "With spin–orbit coupling a gap in r²SCAN+rVV10 is usually too narrow, so it needn't be nearer the real one than the gap without."], "caution": "The crystal's structure or ground state is in some doubt; see the notes after the results.", "structure": {"cell": {"a": 23.042, "b": 6.69, "c": 18.422, "beta": 121.01}, "sites": [["Tl", "8f", 0.0095, 0.0288, 0.3831], ["Tl", "8f", 0.1799, 0.4966, 0.5258], ["Bi", "8f", 0.1616, 0.4525, 0.7452], ["P", "8f", 0.049, 0.4773, 0.811], ["P", "8f", 0.163, 0.0065, 0.1351], ["S", "8f", 0.0256, 0.48, 0.9006], ["S", "8f", 0.098, 0.2237, 0.8095], ["S", "8f", 0.0986, 0.2301, 0.5842], ["S", "8f", 0.1013, 0.2804, 0.308], ["S", "8f", 0.1051, 0.257, 0.1005], ["S", "8f", 0.218, 0.032, 0.765], ["S", "8f", 0.2288, 0.0124, 0.0911]], "relaxed_in": "r²SCAN+rVV10", "starting_structure": "a measured one from the Crystallography Open Database"}, "values": {"mean_charges_e": {"Tl": 0.69, "Bi": 1.45, "P": 1.5, "S": -0.83}, "charges_of_unlike_sites_e": {"P1": 1.42, "P2": 1.58, "S1": -0.93, "S2": -0.8, "S3": -0.83, "S4": -0.82, "S5": -0.83, "S6": -0.82, "S7": -0.81}, "mean_basin_volumes_Å3": {"Tl": 32.0, "Bi": 21.2, "P": 10.1, "S": 28.3}}, "ground_state": {"method": "r²SCAN+rVV10", "program": "our DFT code", "energy_above_hull_meV_per_atom": 0, "magnetic_order": "none"}, "notes_on_the_results": {"notes": ["The remaining notes are on the crystal's structure and ground state.", "The ground state's band edges weren't searched for again with spin–orbit coupling, so its gap with that may be too wide."]}, "run_times": {"this_property": ["Our DFT code, r²SCAN+rVV10 single point with Bader charges (48 atoms, 36 k-points): 51 s on 16 vCPUs (AMD EPYC)."]}}